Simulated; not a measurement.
{"formula": "Y2CoPt", "space_group": "Amm2", "property": "magnetocrystalline anisotropy and orbital moments", "method": {"name": "r²SCAN with spin–orbit coupling, in the projected form, by second variation, summed by tetrahedra", "program": "dft", "known_error": "On 20 ferromagnetic metals in our tests, given their measured structures and orders, it had the measured easy direction for 16 and the anisotropy constant within a factor of two for 10, but another order can reverse its sign. r²SCAN has no unique form for spins that can tilt. On 60 random magnets with small cells, in the DFT code but with smearing, older PAW data and coarser k-meshes, the spin–orbit part in its multicollinear form, which we trust less, differed from the projected form's by a median of 21%, and had the other sign for 6. In the projected form, second variation came within 10% of self-consistent runs for 56 of the 58 of those that had both."}, "notes": ["With so heavy an element, second variation can be a third off a self-consistent result.", "The anisotropy is for 0 K, and includes the dipolar energy. We haven't tested the orbital moments against measurements.", "An element's sites are numbered as they come in the structure.", "The remaining notes are on the crystal's structure and ground state.", "r²SCAN puts the magnetic metals Cr, Fe and Co too low in energy beside many of their compounds, so one that has been made can seem unstable, most of all where that element is among its competing phases.", "r²SCAN can give a metal moments that are too large, or that the real one lacks, and can choose the wrong order."], "values": {"anisotropy_constant_MJ_per_m3": 2.54, "anisotropy_energy_meV_per_magnetic_atom": 1.4, "easy_axis": "c", "hard_axis": "a", "direction_is_clear_of_the_k_point_error": true, "orbital_moments_μB": {"spins along c": {"Y1": 0.022, "Y2": 0.003, "Co": 0.083, "Pt": 0.018}, "spins along b": {"Y1": -0.006, "Y2": -0.004, "Co": 0.086, "Pt": 0.028}}}, "structure": {"cell": {"a": 4.107, "b": 3.907, "c": 10.906}, "sites": [["Y", "2a", 0, 0, 0], ["Y", "2b", 0.5, 0, 0.2845], ["Co", "2a", 0, 0, 0.7116], ["Pt", "2b", 0.5, 0, 0.5659]], "relaxed_in": "r²SCAN", "starting_structure": "a calculated one from the Alexandria database"}, "ground_state": {"method": "r²SCAN", "program": "dft", "energy_above_hull_meV_per_atom": 98, "magnetic_order": "antiferromagnetic"}, "notes_on_the_results": {"notes": ["In the calculated order, spins are parallel out to 5.67 Å, and opposed in all of the Co–Co pairs at 5.79 Å and in all at 7.10 Å. The real crystal's pattern can be another.", "Spin–orbit coupling is added to the collinear state by second variation. In r²SCAN the spin moments within atomic spheres are Y1 ±0.03, Y2 ±0.17, Co ±1.66, Pt ±0.05 μB.", "The easiest direction is c. Spins along b cost 1.39 meV per magnetic atom more, and along a, the hardest, 2.25. The barrier between the first two is K = 2.54 MJ/m³, to within about 0.20 from the k-points and how they are summed.", "In meV per magnetic atom, the energy along b less that along c is made of +1.61 from spin–orbit coupling in second variation with smearing, −0.21 from removing the smearing and +0.00 from the dipolar fields between the atoms (without a sample's shape). Half the change in each element's spin–orbit energy is Y −0.04, Co +0.06, Pt +1.50. That splits what two elements cause together equally between them, and would add up to the first part if second order were exact.", "Orbital moments are means over a site's atoms, projected on orthogonalised (Löwdin) atomic orbitals, in second variation, and positive where parallel to the atom's spin.", "The dipolar part is summed over the spin density of the run without spin–orbit coupling. It leaves out each atom's field on itself, taking an atom to be all the points that lie nearest to it.", "In its projected form, r²SCAN sees the spin density only along the direction that is being tested, so a tilt of the spins away from that direction has no exchange field.", "The finest k-mesh has 8,748 points. The directions' energies are summed on it by tetrahedra, which have no smearing but converge more slowly with the k-mesh. The density, the spin and orbital moments and the elements' shares have a Gaussian smearing of 0.1 eV. The PAW data and the cutoff, of 627 eV, are the defaults of the DFT code."]}, "run_times": {"this_property": ["r²SCAN single point (8 atoms, 324 k-points, spin-polarised): 1.8 min on 8 vCPUs (Intel Xeon).", "NumPy and SciPy, dipolar sum over the spin density: 3 s on 8 vCPUs (Intel Xeon).", "r²SCAN single point with force-theorem magnetic anisotropy, continued from the converged state, 2 runs (8 atoms, 324 k-points, spin-polarised): 11 min (2,592-point k-mesh for the non-self-consistent bands) and 12 min (8,748-point k-mesh for the non-self-consistent bands) on 8 vCPUs (Intel Xeon).", "Together these used 3.4 vCPU-hours."]}}